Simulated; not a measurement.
{"formula": "Ti2VB2", "space_group": "Immm", "property": "plasma frequency and Fermi velocity", "method": {"name": "r²SCAN", "program": "The DFT code and BoltzTraP2 26.3.1", "known_error": "In our tests on 28 metals, its plasma frequencies missed the measured ones by 13% in the median and were mostly too high, most of all in the magnets Fe and FeSn, at 1.7 and 2.6 times the measured."}, "notes": ["BoltzTraP2 interpolated the bands from 312 irreducible k-points. The sums over the Fermi surface are at 300 K, without spin–orbit coupling. The plasma frequency is Drude's, unscreened. All electrons are taken to have one mean free path λ, which isn't calculated. Correlations that make electrons heavier are left out.", "These are the figures of the magnetic order that is given, and can change much with that order.", "The remaining notes are on the crystal's structure and ground state.", "r²SCAN can give a metal moments that are too large, or that the real one lacks, and can choose the wrong order."], "structure": {"cell": {"a": 3.185, "b": 4.83, "c": 7.319}, "sites": [["Ti", "4i", 0, 0, 0.2929], ["V", "2b", 0, 0.5, 0.5], ["B", "4g", 0, 0.3154, 0]], "relaxed_in": "r²SCAN", "starting_structure": "a calculated one from the Alexandria database"}, "values": {"plasma_frequency_eV": 3.29, "rms_fermi_velocity_1e5_m_per_s": 2.92, "resistivity_times_mean_free_path_1e-16_ohm_m2": 14.8, "lowest_plasma_frequency_eV": 2.53, "highest_plasma_frequency_eV": 3.88, "resistivity_times_mean_free_path_along_best_axis_1e-16_ohm_m2": 10.9, "resistivity_times_mean_free_path_along_worst_axis_1e-16_ohm_m2": 22.9}, "ground_state": {"method": "r²SCAN", "program": "dft", "energy_above_hull_meV_per_atom": 99, "magnetic_order": "antiferromagnetic"}, "notes_on_the_results": {"notes": ["The plasma frequency is 3.88 eV along b, 3.33 along a and 2.53 along c, with a root mean square of 3.29. On their own k-mesh, these sums have 0.55 states per eV and atom at the Fermi level.", "The resistivity times λ is 10.9 × 10⁻¹⁶ Ω m² along b, 15.0 along a and 22.9 along c, with a harmonic mean of 14.8."]}, "run_times": {"this_property": ["r²SCAN single point with band energies, 3 runs (10 atoms, 768 k-points, spin-polarised): from 18 s (bands at 126 k-points) to 29 s (bands at 312 k-points) on 16 vCPUs (Intel Xeon), summing to 70 s.", "BoltzTraP2, band interpolation and Boltzmann transport, 2 runs (10 atoms, 12 bands): 4 s (126 irreducible k-points) and 6 s (312 irreducible k-points) on 4 vCPUs (AMD EPYC).", "Together these used 19 vCPU-minutes."]}}